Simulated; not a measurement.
{"series": "Cl, at the dangling bond that H107 leaves in a stack of SiO₂ on relaxed Si₀.₇₅Ge₀.₂₅(001), and in stacks of the same bonding, by the channel's share of Ge", "what_changes": "the channel's share of Ge", "about": "These values are gathered from the members' own records, and the series may have further members that aren't given here. A pair of members is compared in the methods that have both. The methods disagree on it if two put it in opposite orders, each by more than any stated margin, and it's otherwise too close to tell if one is within that margin. Signs are counted likewise. A percentage is null where the mean size is within the margin. Agreement between methods doesn't show that they're right.", "quantities": [{"quantity": "the binding energy against the free atoms or radicals, in eV, with the Fermi level at mid-gap in the material that each member names", "methods_and_checks": [{"for": ["50%: a dangling bond on Ge, backed by two Si and one Ge, with Si₀.₅Ge₀.₅"], "about": "Plane-wave PAW DFT, with waves that fade out about a cutoff of 510 eV and end at 561, the one k-point (¼, ¼, ¼) and 0.01 eV of Gaussian smearing. The meta-GGA r²SCAN and the screened hybrid HSE06 each relaxed all the atoms, at a fixed lattice. The learned potential PET-MAD proposed the forms. Each defect is in its lowest held charge, and a group such as OH is whole unless a note says otherwise. A layer's band edges are calculated apart, in the same functional on a k-mesh, and lined up by the potential at its inner atoms. They are the bulk material's, and lack a thin layer's confinement, though a monolayer's are those of the lone sheet. A crystal's have r²SCAN's shift from spin–orbit coupling, which nothing else has, and a glass's lie in the tails of its bands. Against 10 measured activation energies of H₂'s reaction with dangling bonds and of the H's loss, with zero-point terms, HSE06 was 0.35 eV off on average (16% of their size). That missed our marks, but beat predicting no change between like cases. The others' mean misses were: HISS 0.36 eV (17%), r²SCAN 0.39 eV (18%). At the Si and Ge of a channel, its barriers counted from H₂ in the gas were on average 0.33 eV too low (21%), and its energies to free an H atom 0.48 eV too high (18%). Some of the measured barriers count from H₂ dissolved in the oxide, which could move that first error by 0.1 eV (6%) either way. Those are all in Si, SiGe, SiC or SiO₂, and no other material's, passivant's or step's energy was checked. r²SCAN's anharmonic X–H stretches were on average 2.6% from 12 measured ones, some of them on free surfaces. That failed our check, as it did no better between like cases than predicting no change. Against 10 measured levels of dangling bonds at Si and SiC under SiO₂, HSE06 was 0.58 eV off on average (28% of the gap). That failed our check, as it did no better between like cases than predicting no change. On Si its +1/0 levels were on average 0.31 eV too low (28%), and its 0/−1 levels 0.13 eV too high (12%). On SiC those of a C adatom over a second-layer C, which may not be the measured centre, were 2.01 eV too high (62%). Against 46 measured levels of main-group defects in bulk crystals, placed in the middle of such stacks' channels, HSE06 gave a value for 43, and was 0.13 eV off on average (7% of the gap). That missed our marks, but beat predicting no change between like cases. Against 24 measured levels of transition metals placed likewise, HSE06 was 0.18 eV off on average (13% of the gap). That passed our check. Against 9 measured levels in insulators, which are less surely assigned, HSE06 gave a value for 7, and was 0.54 eV off on average (8% of the insulator's calculated gap), mostly too low. That missed our marks, but beat predicting no change between like cases. Against 36 measured valence offsets at insulators, HSE06 was 0.73 eV off on average (36% of their size), mostly too low. That missed our marks, but beat predicting no change between like cases. HSE06's isotropic hyperfine couplings were a median of 22% from 9 measured ones. That missed our marks, but beat predicting no change between like cases. For SiO₂ on relaxed Si₀.₅Ge₀.₅(001), the HSE06 barrier for electrons from Si₀.₅Ge₀.₅ into amorphous SiO₂, as a mean over its interfaces, is 0.82 eV (27%) under one laboratory's measurement. "}, {"for": ["75%: a dangling bond on Ge, backed by two Si and one Ge, with Si₀.₂₅Ge₀.₇₅"], "about": "Plane-wave PAW DFT, with waves that fade out about a cutoff of 510 eV and end at 561, the one k-point (¼, ¼, ¼) and 0.01 eV of Gaussian smearing. The meta-GGA r²SCAN and the screened hybrid HSE06 each relaxed all the atoms, at a fixed lattice. The learned potential PET-MAD proposed the forms. Each defect is in its lowest held charge, and a group such as OH is whole unless a note says otherwise. A layer's band edges are calculated apart, in the same functional on a k-mesh, and lined up by the potential at its inner atoms. They are the bulk material's, and lack a thin layer's confinement, though a monolayer's are those of the lone sheet. A crystal's have r²SCAN's shift from spin–orbit coupling, which nothing else has, and a glass's lie in the tails of its bands. Against 10 measured activation energies of H₂'s reaction with dangling bonds and of the H's loss, with zero-point terms, HSE06 was 0.35 eV off on average (16% of their size). That missed our marks, but beat predicting no change between like cases. The others' mean misses were: HISS 0.36 eV (17%), r²SCAN 0.39 eV (18%). At the Si and Ge of a channel, its barriers counted from H₂ in the gas were on average 0.33 eV too low (21%), and its energies to free an H atom 0.48 eV too high (18%). Some of the measured barriers count from H₂ dissolved in the oxide, which could move that first error by 0.1 eV (6%) either way. Those are all in Si, SiGe, SiC or SiO₂, and no other material's, passivant's or step's energy was checked. r²SCAN's anharmonic X–H stretches were on average 2.6% from 12 measured ones, some of them on free surfaces. That failed our check, as it did no better between like cases than predicting no change. Against 10 measured levels of dangling bonds at Si and SiC under SiO₂, HSE06 was 0.58 eV off on average (28% of the gap). That failed our check, as it did no better between like cases than predicting no change. On Si its +1/0 levels were on average 0.31 eV too low (28%), and its 0/−1 levels 0.13 eV too high (12%). On SiC those of a C adatom over a second-layer C, which may not be the measured centre, were 2.01 eV too high (62%). Against 46 measured levels of main-group defects in bulk crystals, placed in the middle of such stacks' channels, HSE06 gave a value for 43, and was 0.13 eV off on average (7% of the gap). That missed our marks, but beat predicting no change between like cases. Against 24 measured levels of transition metals placed likewise, HSE06 was 0.18 eV off on average (13% of the gap). That passed our check. Against 9 measured levels in insulators, which are less surely assigned, HSE06 gave a value for 7, and was 0.54 eV off on average (8% of the insulator's calculated gap), mostly too low. That missed our marks, but beat predicting no change between like cases. Against 36 measured valence offsets at insulators, HSE06 was 0.73 eV off on average (36% of their size), mostly too low. That missed our marks, but beat predicting no change between like cases. HSE06's isotropic hyperfine couplings were a median of 22% from 9 measured ones. That missed our marks, but beat predicting no change between like cases. For SiO₂ on relaxed Si₀.₂₅Ge₀.₇₅(001), the HSE06 barrier for electrons from Si₀.₂₅Ge₀.₇₅ into amorphous SiO₂, as a mean over its interfaces, is 0.81 eV (26%) under one laboratory's measurement. On SiO₂ on relaxed Si₀.₂₅Ge₀.₇₅(001): The alloy's order has two planes of pure Ge and two of half Ge in turn, which a trend with depth will follow."}], "members": [{"member": "50%: a dangling bond on Ge, backed by two Si and one Ge, with Si₀.₅Ge₀.₅", "note": "The stack was built round an H atom at this site, so a larger passivant may have less room than one that was there as the insulator grew.", "HSE06": 2.79, "HISS": 2.86, "r²SCAN": 2.96}, {"member": "75%: a dangling bond on Ge, backed by two Si and one Ge, with Si₀.₂₅Ge₀.₇₅", "note": "The stack was built round an H atom at this site, so a larger passivant may have less room than one that was there as the insulator grew.", "HSE06": 2.89, "HISS": 2.96, "r²SCAN": 3.07}], "agreement": {"margin": 0.05, "all methods": {"on_each_member's_sign": {"agree": 2, "disagree": 0}, "on_each_pair's_order": {"agree": 1, "disagree": 0}}, "HISS against HSE06": {"on_each_member's_sign": {"agree": 2, "disagree": 0}, "on_each_pair's_order": {"agree": 1, "disagree": 0}, "mean_difference": 0.07, "mean_absolute_difference_as_percent_of_the_mean_size": 2.5, "mean_absolute_difference_in_changes_between_members_as_percent_of_their_mean_size": 0.0}, "r²SCAN against HSE06": {"on_each_member's_sign": {"agree": 2, "disagree": 0}, "on_each_pair's_order": {"agree": 1, "disagree": 0}, "mean_difference": 0.175, "mean_absolute_difference_as_percent_of_the_mean_size": 6.2, "mean_absolute_difference_in_changes_between_members_as_percent_of_their_mean_size": 10.0}}}, {"quantity": "the energy that passivation takes up, in eV, with atoms exchanged with their elements and the Fermi level at mid-gap in the material that each member names", "methods_and_checks": [{"for": ["50%: a dangling bond on Ge, backed by two Si and one Ge, with Si₀.₅Ge₀.₅"], "about": "Plane-wave PAW DFT, with waves that fade out about a cutoff of 510 eV and end at 561, the one k-point (¼, ¼, ¼) and 0.01 eV of Gaussian smearing. The meta-GGA r²SCAN and the screened hybrid HSE06 each relaxed all the atoms, at a fixed lattice. The learned potential PET-MAD proposed the forms. Each defect is in its lowest held charge, and a group such as OH is whole unless a note says otherwise. A layer's band edges are calculated apart, in the same functional on a k-mesh, and lined up by the potential at its inner atoms. They are the bulk material's, and lack a thin layer's confinement, though a monolayer's are those of the lone sheet. A crystal's have r²SCAN's shift from spin–orbit coupling, which nothing else has, and a glass's lie in the tails of its bands. Against 10 measured activation energies of H₂'s reaction with dangling bonds and of the H's loss, with zero-point terms, HSE06 was 0.35 eV off on average (16% of their size). That missed our marks, but beat predicting no change between like cases. The others' mean misses were: HISS 0.36 eV (17%), r²SCAN 0.39 eV (18%). At the Si and Ge of a channel, its barriers counted from H₂ in the gas were on average 0.33 eV too low (21%), and its energies to free an H atom 0.48 eV too high (18%). Some of the measured barriers count from H₂ dissolved in the oxide, which could move that first error by 0.1 eV (6%) either way. Those are all in Si, SiGe, SiC or SiO₂, and no other material's, passivant's or step's energy was checked. r²SCAN's anharmonic X–H stretches were on average 2.6% from 12 measured ones, some of them on free surfaces. That failed our check, as it did no better between like cases than predicting no change. Against 10 measured levels of dangling bonds at Si and SiC under SiO₂, HSE06 was 0.58 eV off on average (28% of the gap). That failed our check, as it did no better between like cases than predicting no change. On Si its +1/0 levels were on average 0.31 eV too low (28%), and its 0/−1 levels 0.13 eV too high (12%). On SiC those of a C adatom over a second-layer C, which may not be the measured centre, were 2.01 eV too high (62%). Against 46 measured levels of main-group defects in bulk crystals, placed in the middle of such stacks' channels, HSE06 gave a value for 43, and was 0.13 eV off on average (7% of the gap). That missed our marks, but beat predicting no change between like cases. Against 24 measured levels of transition metals placed likewise, HSE06 was 0.18 eV off on average (13% of the gap). That passed our check. Against 9 measured levels in insulators, which are less surely assigned, HSE06 gave a value for 7, and was 0.54 eV off on average (8% of the insulator's calculated gap), mostly too low. That missed our marks, but beat predicting no change between like cases. Against 36 measured valence offsets at insulators, HSE06 was 0.73 eV off on average (36% of their size), mostly too low. That missed our marks, but beat predicting no change between like cases. HSE06's isotropic hyperfine couplings were a median of 22% from 9 measured ones. That missed our marks, but beat predicting no change between like cases. For SiO₂ on relaxed Si₀.₅Ge₀.₅(001), the HSE06 barrier for electrons from Si₀.₅Ge₀.₅ into amorphous SiO₂, as a mean over its interfaces, is 0.82 eV (27%) under one laboratory's measurement. "}, {"for": ["75%: a dangling bond on Ge, backed by two Si and one Ge, with Si₀.₂₅Ge₀.₇₅"], "about": "Plane-wave PAW DFT, with waves that fade out about a cutoff of 510 eV and end at 561, the one k-point (¼, ¼, ¼) and 0.01 eV of Gaussian smearing. The meta-GGA r²SCAN and the screened hybrid HSE06 each relaxed all the atoms, at a fixed lattice. The learned potential PET-MAD proposed the forms. Each defect is in its lowest held charge, and a group such as OH is whole unless a note says otherwise. A layer's band edges are calculated apart, in the same functional on a k-mesh, and lined up by the potential at its inner atoms. They are the bulk material's, and lack a thin layer's confinement, though a monolayer's are those of the lone sheet. A crystal's have r²SCAN's shift from spin–orbit coupling, which nothing else has, and a glass's lie in the tails of its bands. Against 10 measured activation energies of H₂'s reaction with dangling bonds and of the H's loss, with zero-point terms, HSE06 was 0.35 eV off on average (16% of their size). That missed our marks, but beat predicting no change between like cases. The others' mean misses were: HISS 0.36 eV (17%), r²SCAN 0.39 eV (18%). At the Si and Ge of a channel, its barriers counted from H₂ in the gas were on average 0.33 eV too low (21%), and its energies to free an H atom 0.48 eV too high (18%). Some of the measured barriers count from H₂ dissolved in the oxide, which could move that first error by 0.1 eV (6%) either way. Those are all in Si, SiGe, SiC or SiO₂, and no other material's, passivant's or step's energy was checked. r²SCAN's anharmonic X–H stretches were on average 2.6% from 12 measured ones, some of them on free surfaces. That failed our check, as it did no better between like cases than predicting no change. Against 10 measured levels of dangling bonds at Si and SiC under SiO₂, HSE06 was 0.58 eV off on average (28% of the gap). That failed our check, as it did no better between like cases than predicting no change. On Si its +1/0 levels were on average 0.31 eV too low (28%), and its 0/−1 levels 0.13 eV too high (12%). On SiC those of a C adatom over a second-layer C, which may not be the measured centre, were 2.01 eV too high (62%). Against 46 measured levels of main-group defects in bulk crystals, placed in the middle of such stacks' channels, HSE06 gave a value for 43, and was 0.13 eV off on average (7% of the gap). That missed our marks, but beat predicting no change between like cases. Against 24 measured levels of transition metals placed likewise, HSE06 was 0.18 eV off on average (13% of the gap). That passed our check. Against 9 measured levels in insulators, which are less surely assigned, HSE06 gave a value for 7, and was 0.54 eV off on average (8% of the insulator's calculated gap), mostly too low. That missed our marks, but beat predicting no change between like cases. Against 36 measured valence offsets at insulators, HSE06 was 0.73 eV off on average (36% of their size), mostly too low. That missed our marks, but beat predicting no change between like cases. HSE06's isotropic hyperfine couplings were a median of 22% from 9 measured ones. That missed our marks, but beat predicting no change between like cases. For SiO₂ on relaxed Si₀.₂₅Ge₀.₇₅(001), the HSE06 barrier for electrons from Si₀.₂₅Ge₀.₇₅ into amorphous SiO₂, as a mean over its interfaces, is 0.81 eV (26%) under one laboratory's measurement. On SiO₂ on relaxed Si₀.₂₅Ge₀.₇₅(001): The alloy's order has two planes of pure Ge and two of half Ge in turn, which a trend with depth will follow."}], "members": [{"member": "50%: a dangling bond on Ge, backed by two Si and one Ge, with Si₀.₅Ge₀.₅", "note": "The stack was built round an H atom at this site, so a larger passivant may have less room than one that was there as the insulator grew.", "HSE06": -1.49, "HISS": -1.65, "r²SCAN": -1.67}, {"member": "75%: a dangling bond on Ge, backed by two Si and one Ge, with Si₀.₂₅Ge₀.₇₅", "note": "The stack was built round an H atom at this site, so a larger passivant may have less room than one that was there as the insulator grew.", "HSE06": -1.59, "HISS": -1.76, "r²SCAN": -1.77}], "agreement": {"margin": 0.05, "all methods": {"on_each_member's_sign": {"agree": 2, "disagree": 0}, "on_each_pair's_order": {"agree": 1, "disagree": 0}}, "HISS against HSE06": {"on_each_member's_sign": {"agree": 2, "disagree": 0}, "on_each_pair's_order": {"agree": 1, "disagree": 0}, "mean_difference": -0.165, "mean_absolute_difference_as_percent_of_the_mean_size": 10.7, "mean_absolute_difference_in_changes_between_members_as_percent_of_their_mean_size": 10.0}, "r²SCAN against HSE06": {"on_each_member's_sign": {"agree": 2, "disagree": 0}, "on_each_pair's_order": {"agree": 1, "disagree": 0}, "mean_difference": -0.18, "mean_absolute_difference_as_percent_of_the_mean_size": 11.7, "mean_absolute_difference_in_changes_between_members_as_percent_of_their_mean_size": 0.0}}}]}